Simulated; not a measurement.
{"formula": "La3Ag3Ga2", "space_group": "Cmcm", "property": "relaxed structure and formation energy", "method": {"name": "r²SCAN", "program": "dft", "known_error": "On alloys and other crystals with few anions or none in our tests, it missed measured formation enthalpies by 0.05 eV per atom and volumes by 1.5% on average. Its competing phases and elements may have used any of our builds. Put on one zero, their energies agreed within 0.13 meV per atom in nine of ten, but about one magnetic run in fifty ended in another state."}, "notes": ["A learned potential took the relaxation's first steps, and DFT finished it. No distortion of lower symmetry was looked for, except any that an order of spins or orbitals brings, so the crystal may be unstable against one.", "The hull is built from a list of measured and predicted phases of these elements, in the same method. Most of those were relaxed by a learned potential and then loosely by DFT, which in a few left the potential's cell as it was.", "In our tests the cohesive energies of 22 transition metals missed by 0.4 eV per atom on average, and a compound carries its elements' errors in proportion.", "The states at the Fermi level are averaged over about 0.1 eV.", "A label such as La1 counts that element's sites, in the structure's order.", "The formation energy is relative to double hcp La, fcc Ag and α-Ga.", "Our list of phases has no other structure of this formula, so none was compared."], "structure": {"cell": {"a": 4.649, "b": 11.068, "c": 15.693}, "sites": [["La", "4c", 0, 0.1061, 0.25], ["La", "8f", 0, 0.3981, 0.0977], ["Ag", "4c", 0, 0.8172, 0.25], ["Ag", "8f", 0, 0.114, 0.0429], ["Ga", "8f", 0, 0.3047, 0.6042]], "relaxed_in": "r²SCAN", "before_relaxation": {"source": "a calculated one from the Alexandria database", "space_group": "Cmcm", "cell": {"a": 4.669, "b": 11.125, "c": 15.65}, "sites": [["La", "4c", 0, 0.1125, 0.25], ["La", "8f", 0, 0.4017, 0.1001], ["Ag", "4c", 0, 0.8237, 0.25], ["Ag", "8f", 0, 0.1154, 0.0419], ["Ga", "8f", 0, 0.3011, 0.6022]]}}, "values": {"formation_energy_eV_per_atom": -0.438, "energy_above_hull_meV_per_atom": 58, "cohesive_energy_eV_per_atom": 3.7, "band_gap_eV": 0.0, "states_at_fermi_level_per_eV_per_atom": 0.99, "unenhanced_sommerfeld_coefficient_mJ_per_K2_per_mol_of_atoms": 2.33, "density_g_per_cm3": 7.24, "volume_Å3_per_atom": 25.24, "magnetic_order": "none", "dimensions_of_bonding": 3, "is_polar": false, "nearest_neighbours_Å": {"Ag–Ga": 2.66, "La–Ag": 3.2}, "neighbours": {"La1": "5 Ag (1 at 3.20, 2 at 3.25 and 2 at 3.30 Å), 4 Ga at 3.41 Å and 6 La (2 at 4.02 and 4 at 4.05 Å)", "La2": "7 Ag at 3.21 to 3.45 Å, 4 Ga (2 at 3.23, 1 at 3.29 and 1 at 3.33 Å) and 4 La (1 at 3.81, 1 at 4.02 and 2 at 4.05 Å)", "Ag1": "2 Ga at 2.66 Å (119° apart) and 7 La (1 at 3.20, 2 at 3.30 and 4 at 3.45 Å)", "Ag2": "3 Ga (2 at 2.67 and 1 at 3.13 Å), 1 Ag at 2.86 Å and 6 La at 3.21 to 3.44 Å", "Ga": "4 Ag (1 at 2.66, 2 at 2.67 and 1 at 3.13 Å) and 6 La at 3.23 to 3.41 Å"}, "lowest_mixture_of_other_formulas": [{"formula": "LaAg2", "space_group": "Imma", "share_of_atoms": 0.375, "formation_energy_eV_per_atom": -0.3, "structure_is_from": "the Materials Project"}, {"formula": "LaAgGa", "space_group": "Imm2", "share_of_atoms": 0.375, "formation_energy_eV_per_atom": -0.565, "structure_is_by_analogy": true}, {"formula": "LaGa", "space_group": "Cmcm", "share_of_atoms": 0.25, "formation_energy_eV_per_atom": -0.69, "structure_is_from": "the Materials Project"}], "energy_above_that_mixture_meV_per_atom": 58}, "notes_on_the_results": {"notes": ["No lower state came from starting with parallel or opposed spins."]}, "run_times": {"relaxation_and_ground_state": ["The learned potential PET-MAD, first guess at the structure, which DFT may not use (16 atoms): 15 s on 4 vCPUs (AMD EPYC).", "r²SCAN single point, 2 runs (16 atoms): 17 s (96 k-points, light settings) and 2.1 min (30 k-points, spin-polarised) on 4 vCPUs.", "r²SCAN single point, 9 runs: from 13 s (16 atoms, 288 k-points) to 80 s (32 atoms, 48 k-points, spin-polarised, light settings) on 16 vCPUs, summing to 4.8 min.", "r²SCAN relaxation (16 atoms, 120 k-points, 6 steps): 17 s on 16 vCPUs (AMD EPYC).", "r²SCAN single point with band energies (16 atoms, 120 k-points, bands at 112 k-points): 22 s on 16 vCPUs (AMD EPYC).", "Together these used 97 vCPU-minutes."]}}